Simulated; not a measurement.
{"material": "amorphous Si₂₇Al₂₁Te₅₂ oxide", "nominal_atomic_percent": {"Al": 7.25, "O": 65.46, "Si": 9.33, "Te": 17.96}, "how_its_cells_were_made": "The learned potential PET-MAD-S 1.6 cooled 6 melts of about 100 atoms (starting temperature 3400 to 4300 K) at 74 to 94 K/ps, with its pressure corrected to DFT's, to 45% of their starting temperature, and then to 300 K in a few ps. VASP, in r²SCAN+rVV10 without spin, then relaxed each glass's atoms and volume at 0 K. Springs kept the hot anions from pairing. So fast a quench leaves more disorder than a real glass has, and the composition may really crystallise or unmix.", "cell": "Number 2 of 6. One cell's values scatter about the glass's.", "atoms_in_the_cell": {"Al": 6, "O": 65, "Si": 10, "Te": 18}, "structure": {"method": "A learned potential's quench, last relaxed in r²SCAN+rVV10 by our DFT code.", "cubic_cell_side_angstrom": 11.28, "positions_angstrom": {"Al": [[7.85, 7.46, 9.8], [8.3, 7.88, 4.76], [4.54, 7.88, 10.5], [7.83, 3.3, 0.18], [2.7, 10.58, 9.92], [10.43, 6.36, 0.06]], "O": [[8.92, 8.02, 6.44], [4.26, 8.29, 5.88], [11.04, 5.36, 10.03], [0.46, 7.59, 0.24], [8.26, 8.93, 8.92], [4.59, 2.37, 8.1], [8.91, 9.15, 3.62], [5.53, 6.42, 7.15], [2.79, 3.74, 6.12], [2.35, 10.28, 4.37], [0.63, 4.73, 3.9], [4.42, 5.4, 4.99], [6.45, 10.11, 2.56], [0.45, 11.01, 6.16], [3.85, 9.94, 1.81], [6.7, 3.89, 7.37], [8.28, 3.71, 1.87], [6.14, 3.7, 0.01], [7.9, 1.61, 0.15], [7.53, 10.35, 0.09], [8.49, 10.58, 7.01], [3.1, 3.69, 9.85], [6.81, 8.93, 5.11], [9.66, 6.47, 4.63], [5.06, 7.61, 2.97], [3.24, 0.99, 9.99], [3.9, 4.75, 0.94], [1.26, 1.36, 2.94], [5.7, 8.62, 0.49], [0.23, 6.08, 6.22], [7.34, 6.65, 3.81], [5.64, 3.88, 2.67], [0.56, 2.44, 5.71], [1.44, 3.64, 1.45], [8.93, 7.18, 11.11], [9.57, 3.92, 5.34], [10.01, 0.15, 10.98], [4.81, 10.66, 5.14], [1.76, 10.53, 8.43], [3.4, 7.39, 0.63], [1.95, 2.18, 8.02], [3.7, 6.36, 9.7], [10.61, 5.45, 1.57], [9.54, 1.48, 4.37], [10.65, 9.29, 8.03], [9.04, 11.27, 2.06], [1.41, 10.25, 11.13], [3.16, 3.46, 3.57], [6.08, 7.24, 9.78], [2.91, 1.14, 5.77], [7.91, 6.09, 8.6], [0.17, 8.8, 5.04], [10.23, 4.06, 7.87], [6.88, 1.44, 2.9], [3.95, 0.95, 3.31], [6.67, 1.28, 6.85], [4.0, 9.47, 10.01], [2.31, 6.91, 4.87], [10.95, 2.67, 9.99], [5.16, 2.89, 5.46], [8.79, 4.07, 10.27], [8.79, 1.3, 8.74], [6.28, 5.98, 1.17], [0.88, 9.32, 2.4], [5.83, 9.9, 7.39]], "Si": [[5.75, 2.65, 6.98], [10.19, 4.1, 9.5], [9.08, 9.12, 7.56], [3.24, 2.28, 9.04], [3.92, 3.84, 4.93], [8.55, 0.24, 0.52], [3.51, 0.15, 4.63], [5.49, 4.56, 1.18], [5.49, 9.37, 5.87], [2.02, 2.33, 6.41]], "Te": [[7.93, 10.84, 3.6], [7.05, 11.19, 8.14], [11.12, 3.87, 2.41], [9.66, 5.54, 6.46], [9.99, 2.17, 6.01], [2.79, 2.12, 2.23], [2.67, 5.28, 10.85], [6.85, 7.46, 2.2], [6.14, 5.45, 8.65], [0.44, 6.7, 4.31], [0.45, 10.46, 4.09], [1.04, 9.46, 7.09], [10.51, 0.96, 9.32], [7.29, 3.17, 3.38], [3.65, 6.55, 6.32], [0.03, 9.35, 0.69], [3.37, 8.2, 2.34], [5.62, 10.45, 0.83]]}}, "density": {"method": "The volume that VASP's r²SCAN+rVV10 gave after the learned potential's quench.", "known_error": "It was 4% from the measured density (root mean square) in 45 oxide glasses and dense films.", "g_per_cm3": 4.37}, "thermal_conductivity": {"method": "Calculated by the harmonic theory of Allen and Feldman, in r²SCAN+rVV10 without spin, by our plane-wave PAW DFT code. That relaxed the cell's atoms again at its volume, to 0.003 eV/Å, and found its force constants by perturbation theory, at 500 eV and Γ. They were interpolated to 4×4×4 wavevectors, with the long-ranged forces of the Born charges. A mode's diffusivity sums its couplings to the others by the heat flux, and we gave that sum's delta function a Gaussian's standard deviation of 1.2 meV, which is four spacings of the lower half of the modes. The modes have Bose–Einstein statistics, and the structure is frozen at every temperature. Anharmonicity, the long free paths of sound waves, any electrons' heat and a film's interfaces are left out.", "known_error": "It usually reads low, and it failed its check on films. For about 55 bulk oxide glasses at room temperature, it gave a median 0.8 of the measured value, and 0.65 to 1.1 for eight in ten. About a quarter of those were measured as diffusivities, which we multiplied by our own heat capacities. For 19 oxide and nitride films the median was 0.8 too, but that range was 0.5 to 1.6, and it predicted the changes between one laboratory's films no better than assuming none. In–Zn and In–Ga–Zn oxides read 0.45 to 0.75, and no oxide of Hf or Zr could be checked. Other temperatures are nearly unchecked, and the cold values can be much lower still, as Si₃N₄'s was at 100 K.", "at_300_k_w_per_m_k": 0.542, "along_x_y_and_z_at_300_k_w_per_m_k": [0.474, 0.621, 0.531], "by_temperature_w_per_m_k": {"100 K": 0.316, "150 K": 0.406, "200 K": 0.467, "250 K": 0.51, "300 K": 0.542, "400 K": 0.584, "500 K": 0.609, "600 K": 0.625}}, "dielectric_response": {"method": "Perturbation theory in r²SCAN+rVV10 by our DFT code, on a shifted 2×2×2 mesh, with the ions' part from the harmonic modes at Γ. One soft mode can dominate that part in a cell.", "known_error": "These weren't themselves checked against measurements. In 356 oxide cells both constants were a median 2% above those of a method in VASP, whose static constant erred by about 25% against measured oxides. That one was 1.6 to 1.8 times too high for five of nine films with much La or Zr, and only 0.4 to 0.6 of the four highest measured constants, those of Nb₂O₅, SrTa₂O₆, LaLuO₃ and a bismuth borate.", "electronic_dielectric_constant": 3.45, "static_dielectric_constant": 11.2, "mean_born_charges_e": {"Al": 2.96, "O": -1.91, "Si": 3.54, "Te": 3.96}}, "run_times": ["r²SCAN+rVV10 relaxation, perturbation theory with a field and Allen–Feldman sums in our DFT code (99 atoms): 528 s on 16 vCPUs (AMD EPYC)."]}